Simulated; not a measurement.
{"formula": "CsI2Br", "space_group": "Pnma", "property": "spin–orbit splittings at the band edges", "method": {"name": "r²SCAN with spin–orbit coupling", "program": "dft", "known_error": "In our tests on 11 semiconductors with no atom heavier than tellurium, r²SCAN's split-off energies were typically 5% under the measured ones (in Carrier and Wei, arXiv:cond-mat/0403409), while its gaps are usually too narrow, and its spin splittings have had only one test against measurement (Sakano et al., arXiv:1205.3005)."}, "notes": ["The bands, and so the gap, were made self-consistent with spin–orbit coupling, with no atom moved.", "The crystal has an inversion, which with time reversal keeps every level twofold, so no band's spins are split.", "Coordinates of k are in the reciprocal axes of the conventional cell.", "The remaining notes are on the crystal's structure and ground state.", "The gap of a halide in r²SCAN+rVV10 is typically 25 to 35% too narrow, by our tests.", "With spin–orbit coupling a gap in r²SCAN+rVV10 is usually too narrow, so it needn't be nearer the real one than the gap without."], "values": {"r²SCAN_gap_without_the_coupling_eV": 2.18, "r²SCAN_gap_with_the_coupling_eV": 2.0, "valence_top_at": "near k = (0, 0.25, 0)", "conduction_bottom_at": "near k = (0, 0, 0.42)", "valence_spin_splitting_meV": 0, "valence_spin_splitting_coefficient_α_eV_Å": 0, "conduction_spin_splitting_meV": 0, "conduction_spin_splitting_coefficient_α_eV_Å": 0}, "structure": {"cell": {"a": 10.803, "b": 6.544, "c": 9.627}, "sites": [["Cs", "4c", 0.1642, 0.25, 0.0456], ["I", "4c", 0.1277, 0.25, 0.5476], ["I", "4c", 0.4254, 0.25, 0.7653], ["Br", "4c", 0.3365, 0.25, 0.3632]], "relaxed_in": "r²SCAN+rVV10", "starting_structure": "a calculated one from the Materials Project"}, "ground_state": {"method": "r²SCAN+rVV10", "program": "dft", "energy_above_hull_meV_per_atom": 0, "magnetic_order": "none"}, "notes_on_the_results": {"notes": ["Without the coupling, neither edge is a threefold level that lies clear of the other bands, so no split-off energy is given."]}, "run_times": {"this_property": ["r²SCAN single point, 2 runs (16 atoms): 17 s (16 k-points) and 24 s (60 k-points) on 4 vCPUs (AMD EPYC).", "r²SCAN single point with band energies, 2 runs (16 atoms, 16 k-points): 11 s (bands at 23 k-points) and 22 s (bands at 55 k-points) on 16 vCPUs (AMD EPYC).", "r²SCAN single point with band energies (16 atoms, 16 k-points, bands at 14 k-points): 15 s on 4 vCPUs (AMD EPYC).", "r²SCAN+SOC single point with band energies (16 atoms, 16 k-points, with a search for the band edges over many further k-points): 26 s on 16 vCPUs (AMD EPYC).", "Together these used 19 vCPU-minutes."]}}